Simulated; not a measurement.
{"formula": "Sr3CoO5", "space_group": "I4/mcm", "property": "magnetic ordering temperature, exchange couplings and magnons", "method": {"name": "r²SCAN+U (U = 2.3 eV on Co) fit to collinear orders' energies, with a classical Monte Carlo", "program": "The DFT code and UppASD 6.0.2", "known_error": "On oxides and fluorides with a U it was mostly too low, and came within a quarter of the measured ordering temperature for 7 of 9 in our first test but only 1 of 11 in a second, where it gave 0.1 to 2 times the measured one, and it was far too high for a ferromagnetic iodide."}, "notes": ["The couplings are from the energies of collinear orders, with the relaxed crystal held. 12 runs were made, in cells of up to 36 atoms. The k-meshes have 36 to 75 points.", "The magnons are from linear spin-wave theory without anisotropy.", "The Curie–Weiss temperature is much rougher than an ordering temperature, and can have the wrong sign where couplings compete.", "A coupling's neighbours are the number of such pairs that an atom of its first site has, on average.", "With the same couplings, quantum spins S would have mean-field and Curie–Weiss temperatures (S + 1)/S times as large as these classical ones.", "With a U the couplings and magnons may still be too strong. Classical spins order too low, which can hide that in the temperature.", "The remaining notes are on the crystal's structure and ground state.", "In our tests on oxides, the gap in r²SCAN with a U missed measured ones by 0.5 eV on average, and was about as often too wide as too narrow.", "r²SCAN+U can choose the wrong magnetic order, or give one to a crystal that really has none."], "values": {"neel_temperature_K": 29, "mean_field_temperature_K": 41, "curie_weiss_temperature_K": 13, "model_keeps_the_order": true, "magnon_bandwidth_meV": 6.7, "fastest_magnon_speed_km_per_s": 1.2, "mean_spins_with_what_they_induce_μB": {"Co": 5.0}, "chief_couplings": [{"pair": "Co–Co", "distance_Å": 4.85, "neighbours": 4, "spins": "parallel", "J_meV": 1.67}, {"pair": "Co–Co", "distance_Å": 5.61, "neighbours": 2, "spins": "opposed", "J_meV": -1.92}, {"pair": "Co–Co", "distance_Å": 6.86, "neighbours": 4, "spins": "parallel", "J_meV": 0.08}, {"pair": "Co–Co", "distance_Å": 7.42, "neighbours": 8, "spins": "opposed", "J_meV": 0.06}, {"pair": "Co–Co", "distance_Å": 8.86, "neighbours": 8, "spins": "opposed", "J_meV": -0.02}]}, "structure": {"cell": {"a": 6.858, "c": 11.219}, "sites": [["Sr", "4a", 0, 0, 0.25], ["Sr", "8h", 0.1745, 0.6745, 0], ["Co", "4b", 0, 0.5, 0.25], ["O", "4c", 0, 0, 0], ["O", "16l", 0.1441, 0.6441, 0.3486]], "relaxed_in": "r²SCAN+U (U = 2.3 eV on Co)", "starting_structure": "a guess, made by putting other elements into a known structure and scaling its cell"}, "ground_state": {"method": "r²SCAN+U", "program": "dft", "energy_above_hull_meV_per_atom": 19, "magnetic_order": "antiferromagnetic"}, "notes_on_the_results": {"notes": ["They are fitted to E = −Σ J e·e over pairs of unit vectors, so a positive J favours parallel spins. There are 5 couplings, out to 8.9 Å, which take in those of longer bonds. The fit misses the energies by 0.02 meV per spin, where those energies span 11 meV per spin.", "All of one atom's couplings add up to: Co +10.5 meV. In such a sum each counts as positive where it favours this order. In the model, parallel spins lie 3.5 meV per spin above this order, with the structure held.", "In the model this order is stable against every small turn, so no spiral, canting or other order lies lower."]}, "run_times": {"this_property": ["r²SCAN+U single point, 10 runs (36 atoms, spin-polarised): from 13 s (36 k-points) to 31 s (50 k-points) on 16 vCPUs (AMD EPYC), summing to 3.5 min.", "r²SCAN+U single point, 2 runs (18 atoms, 75 k-points, spin-polarised): 22 to 34 s each on 4 vCPUs (AMD EPYC).", "UppASD, classical Heisenberg Monte Carlo temperature scan with the model's ground state and spin waves (4 spins and 52 couplings per cell, supercells of some thousands of spins): 23 s on 16 vCPUs (AMD EPYC).", "Together these used 67 vCPU-minutes."]}}